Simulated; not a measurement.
{"formula": "C8H8ClNO6", "space_group": "P-1", "property": "relaxed structure and formation energy", "method": {"name": "r²SCAN+rVV10", "program": "dft", "known_error": "On molecular and organic crystals with hydrogen in our tests, none with a Hubbard U, it put 14 formation energies 0.1 eV per atom below their measured enthalpies, and made volumes 5% too small, on average. Its competing phases and elements may have used any of our builds. Put on one zero, their energies agreed within 0.13 meV per atom in nine of ten, but about one magnetic run in fifty ended in another state."}, "notes": ["The hull is built from a list of measured and predicted phases of these elements, in the same method. Most of those were relaxed by a learned potential and then loosely by DFT, which in a few left the potential's cell as it was.", "The formation energy leaves out zero-point energy, which matters with so much hydrogen, and in our tests those of compounds rich in N–H bonds lay 0.06 to 0.19 eV per atom below their measured enthalpies.", "The cohesive energy is relative to free atoms, and not to free molecules.", "An organic compound can lie far above the hull and still keep, since its bonds change only over high barriers.", "The groups are judged by their atoms' distances, and leave out bonds to metals.", "A label such as C1 counts that element's sites, in the structure's order.", "The formation energy is relative to graphite, H₂ molecules, O₂ molecules, N₂ molecules and Cl₂ molecules.", "Our list of phases has no other structure of this formula, so none was compared.", "In a crystal of molecules, the gap in r²SCAN+rVV10 was typically 35 to 45% narrower than by G₀W₀ in our tests."], "structure": {"cell": {"a": 4.88, "b": 8.288, "c": 12.155, "alpha": 105.24, "beta": 97.79, "gamma": 96.7}, "sites": [["C", "2i", 0.0061, 0.0096, 0.3284], ["C", "2i", 0.1125, 0.6698, 0.9374], ["C", "2i", 0.1827, 0.0796, 0.7693], ["C", "2i", 0.2088, 0.7473, 0.6596], ["C", "2i", 0.3556, 0.746, 0.0303], ["C", "2i", 0.3845, 0.9099, 0.0893], ["C", "2i", 0.3955, 0.0013, 0.8131], ["C", "2i", 0.4029, 0.8313, 0.7569], ["H", "2i", 0.0449, 0.538, 0.1766], ["H", "2i", 0.1189, 0.2347, 0.456], ["H", "2i", 0.171, 0.9565, 0.3688], ["H", "2i", 0.1678, 0.2105, 0.8087], ["H", "2i", 0.2047, 0.6174, 0.6113], ["H", "2i", 0.2289, 0.9842, 0.0654], ["H", "2i", 0.437, 0.2339, 0.2116], ["H", "2i", 0.5023, 0.6638, 0.0482], ["O", "2i", 0.0791, 0.2572, 0.0877], ["O", "2i", 0.1246, 0.509, 0.8832], ["O", "2i", 0.2482, 0.356, 0.6196], ["O", "2i", 0.3075, 0.5032, 0.39], ["O", "2i", 0.3427, 0.6725, 0.2617], ["O", "2i", 0.4255, 0.8032, 0.4638], ["N", "2i", 0.0129, 0.8284, 0.62], ["Cl", "2i", 0.4546, 0.6544, 0.3745]], "relaxed_in": "r²SCAN+rVV10", "before_relaxation": {"source": "a measured one from the Crystallography Open Database", "space_group": "P-1", "cell": {"a": 5.043, "b": 8.424, "c": 12.524, "alpha": 105.63, "beta": 100.48, "gamma": 95.56}, "sites": [["C", "2i", 0.0002, 0.0122, 0.3303], ["C", "2i", 0.1138, 0.6709, 0.9386], ["C", "2i", 0.1922, 0.0791, 0.7642], ["C", "2i", 0.2051, 0.748, 0.6639], ["C", "2i", 0.3522, 0.7472, 0.0338], ["C", "2i", 0.3789, 0.9067, 0.0916], ["C", "2i", 0.4008, 0.003, 0.8104], ["C", "2i", 0.403, 0.8343, 0.7584], ["H", "2i", 0.0091, 0.526, 0.1664], ["H", "2i", 0.101, 0.223, 0.438], ["H", "2i", 0.1399, 0.9617, 0.3621], ["H", "2i", 0.184, 0.1921, 0.7979], ["H", "2i", 0.2062, 0.6346, 0.6284], ["H", "2i", 0.2451, 0.9676, 0.0678], ["H", "2i", 0.4603, 0.2202, 0.212], ["H", "2i", 0.4845, 0.6825, 0.0531], ["O", "2i", 0.0704, 0.2577, 0.0887], ["O", "2i", 0.1265, 0.5127, 0.8865], ["O", "2i", 0.2761, 0.3567, 0.6153], ["O", "2i", 0.2992, 0.505, 0.3872], ["O", "2i", 0.3207, 0.6798, 0.2708], ["O", "2i", 0.4171, 0.7962, 0.4676], ["N", "2i", 0.0116, 0.8265, 0.623], ["Cl", "2i", 0.4385, 0.6542, 0.3774]]}}, "values": {"formation_energy_eV_per_atom": -0.26, "energy_above_hull_meV_per_atom": 529, "cohesive_energy_eV_per_atom": 4.58, "band_gap_eV": 2.77, "gap_is_direct": false, "least_direct_gap_eV": 3.0, "density_g_per_cm3": 1.79, "volume_Å3_per_atom": 9.67, "magnetic_order": "none", "covalent_groups_of_non_metals_per_formula_unit": {"C8H8NO2": 1, "ClO4": 1}, "dimensions_of_bonding": 0, "is_polar": false, "nearest_neighbours_Å": {"H–O": 0.99, "H–N": 1.02, "C–H": 1.08, "C–O": 1.22, "C–C": 1.34, "O–Cl": 1.44}, "neighbours": {"C1 and C4": "1 H at 1.08 Å, 1 N at 1.34 Å and 1 C at 1.37 to 1.38 Å (N–C–C 120°)", "C2": "2 O at 1.22 and 1.34 Å (123° apart) and 1 C at 1.47 Å", "C3, C5, C6 and C8": "1 H at 1.08 to 1.09 Å and 2 C at 1.34 to 1.47 Å (C–C–C 120 to 125°)", "C7": "3 C (2 at 1.40 and 1 at 1.45 Å)", "H1": "1 O at 0.99 Å, facing 1 O at 1.74 Å (O–H···O 162°)", "H2": "1 N at 1.02 Å, facing 1 O at 1.96 Å (N–H···O 160°)", "H3, H4, H5, H6, H7 and H8": "1 C at 1.08 to 1.09 Å", "O1": "1 C at 1.22 Å", "O2": "1 H at 0.99 Å and 1 C at 1.34 Å", "O3, O4, O5 and O6": "1 Cl at 1.44 to 1.46 Å", "N": "1 H at 1.02 Å and 2 C at 1.34 Å (C–N–C 123°)", "Cl": "4 O (1 at 1.44, 1 at 1.45 and 2 at 1.46 Å)"}, "lowest_mixture_of_other_formulas": [{"formula": "CO2", "space_group": "Pa-3", "share_of_atoms": 0.25, "formation_energy_eV_per_atom": -1.384, "structure_is_from": "the Materials Project"}, {"formula": "H2O", "space_group": "R-3", "share_of_atoms": 0.25, "formation_energy_eV_per_atom": -1.067, "structure_is_from": "the Materials Project"}, {"formula": "NH4Cl", "space_group": "P-43m", "share_of_atoms": 0.25, "formation_energy_eV_per_atom": -0.706, "structure_is_from": "the Materials Project"}, {"formula": "C", "share_of_atoms": 0.25}], "energy_above_that_mixture_meV_per_atom": 529}, "measured": ["Measured at 223 K: a = 5.043 Å, b = 8.424 Å, c = 12.524 Å, α = 105.63°, β = 100.48° and γ = 95.56° (Journal of Organic Chemistry, 2011; COD 4026608). The relaxed volume is 6.8% smaller. In the measured cell, the relaxed fractional coordinates put every atom within 0.23 Å of its measured place.", "Measured: volume 10.37 Å³/atom (223 K, diffraction)."], "notes_on_the_results": {"notes": ["DFT reaches this structure both by itself and after a learned potential has taken the relaxation's first steps. No distortion of lower symmetry was looked for, except any that an order of spins or orbitals brings, so the crystal may be unstable against one.", "Its volume ends 7% smaller than in the measured structure from which it began. The calculation leaves out thermal and zero-point expansion.", "The strongest bonds, judged by their lengths, form separate C₈H₈O₂N and ClO₄ groups, and the shortest contact between those is H–O at 1.74 Å. Between atoms other than H it is O–O at 2.70 Å.", "No moments survive from a start with parallel spins.", "The band gap is indirect, from the zone-boundary point k = (0.5, 0, −0.5) to the zone-boundary point k = (0, 0.5, 0). The least direct gap lies at the zone-boundary point k = (0, 0.5, 0). Here k is in the reciprocal axes of the conventional cell."]}, "run_times": {"relaxation_and_ground_state": ["The learned potential PET-MAD, first guess at the structure, which DFT may not use (48 atoms): 19 s on 4 vCPUs (Intel Xeon).", "r²SCAN+rVV10 single point, 2 runs (48 atoms, 24 k-points, spin-polarised): 12 to 13 s each on 16 vCPUs (AMD EPYC).", "r²SCAN+rVV10 relaxation, 4 runs (48 atoms): from 12 s (30 k-points, 2 steps) to 32 s (24 k-points, 13 steps) on 16 vCPUs (AMD EPYC), summing to 85 s.", "r²SCAN+rVV10 single point with band energies, 3 runs (48 atoms, 30 k-points): from 8 s (bands at 30 k-points) to 22 s (bands at 125 k-points) on 16 vCPUs (AMD EPYC), summing to 46 s.", "Together these used 43 vCPU-minutes."]}}